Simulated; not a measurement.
{"formula": "Ge", "space_group": "Pbcm", "property": "orbital make-up of the electronic states", "method": {"name": "r²SCAN, with Löwdin's projections of the states", "program": "our DFT code", "known_error": "In our tests on 61 crystals, our DFT code and VASP agreed within 0.05 eV on a centre and 1 point on a share nine times in ten, but another choice of orbitals often changes a share by 10 to 60% of itself, and typically moves a centre by 0.1 eV, or by 0.3 for an early metal's d and 0.7 for a metal's p."}, "notes": ["Our DFT code projects the states on free atoms' orbitals, made orthogonal by Löwdin's method, and our own script averages over energy, so counts and shares are approximate.", "A shell's centre is the mean energy of the middle 80% of its filled states, over all its element's atoms, and its marks are the means around their 10% and 90% points. Its count includes its share of the bonds, so a formally empty shell has one too.", "Energies are from the valence-band top, and states are counted down to −17 eV. A shell may have gaps between its marks, so its centre is a mean and needn't be a level. Weight in a distant band can pull a mark far out, and the centre too.", "The shares of the highest filled and the lowest empty state are means over any states that are degenerate with them. Those within 0.3 eV can differ, since a flatter band nearby can outweigh that state.", "The rest of the states lies in shells that aren't named, such as most elements' outer s, or in no orbital, as between the atoms."], "caution": "The crystal's structure or ground state is in some doubt; see the notes after the results.", "structure": {"cell": {"a": 8.199, "b": 11.79, "c": 7.788}, "sites": [["Ge", "4c", 0.1542, 0.25, 0], ["Ge", "4d", 0.3314, 0.2211, 0.25], ["Ge", "4d", 0.4346, 0.5836, 0.25], ["Ge", "4d", 0.4843, 0.8869, 0.25], ["Ge", "8e", 0.0249, 0.5872, 0.5852], ["Ge", "8e", 0.3011, 0.6472, 0.5116]], "relaxed_in": "r²SCAN", "starting_structure": "a calculated one from the Open Quantum Materials Database"}, "values": {"filled_shells": {"Ge 4s": {"electrons_per_atom": 1.3, "centre_eV": -8.77, "lower_mark_eV": -11.7, "upper_mark_eV": -4.5}, "Ge 4p": {"electrons_per_atom": 2.7, "centre_eV": -3.28, "lower_mark_eV": -8.9, "upper_mark_eV": -1.0}}, "shares_within_0.3_eV_of_the_valence_band_top_percent": {"Ge 4p": 96, "Ge 4s": 2, "the rest": 1}, "shares_within_0.3_eV_of_the_conduction_band_bottom_percent": {"Ge 4s": 50, "Ge 4p": 47, "the rest": 3}, "shares_of_the_highest_filled_state_percent": {"Ge 4p": 98, "Ge 4s": 1, "the rest": 1}, "shares_of_the_lowest_empty_state_percent": {"Ge 4s": 53, "Ge 4p": 44, "the rest": 3}}, "ground_state": {"method": "r²SCAN", "program": "our DFT code", "energy_above_hull_meV_per_atom": 67, "magnetic_order": "none"}, "notes_on_the_results": {"notes": ["The remaining notes are on the crystal's structure and ground state.", "Another structure of this formula, a measured one (COD 9011999) in space group Fd-3m, lies 66 meV per atom below the crystal.", "At its size, the gap in r²SCAN is typically 20 to 40% too narrow, by our tests, and can be under half the real one."]}, "run_times": {"this_property": ["Our DFT code, r²SCAN single point with density of states (32 atoms, 48 k-points, 245-point k-mesh for the density of states): 2.8 min on 16 vCPUs (Intel Xeon)."]}}